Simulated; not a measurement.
{"formula": "MgScO(BO3)", "space_group": "Pnma", "property": "elastic stiffness", "method": {"name": "r²SCAN, from the stresses under strains of about 1% with the atoms relaxed, at 0 K", "program": "dft", "known_error": "In our tests of r²SCAN on semiconductors and insulators without moments, the bulk modulus was typically 6% from the measured one (167 crystals), and the shear modulus 4%, mostly too high (57)."}, "notes": ["The constants are the independent ones, in Voigt's notation, with x along a and y in the plane of a and b.", "The first three moduli are a polycrystal's, as Hill's means of Reuss's and Voigt's bounds, and they give the sound speeds and the Debye temperature. The hydrostatic bulk modulus is a single crystal's, in the limit of zero pressure. The minimum conductivity is Cahill's estimate of what vibrations alone would carry in the same solid fully disordered, at high temperature, and isn't the crystal's.", "An elastically stable crystal can still have unstable vibrations.", "The remaining notes are on the crystal's structure and ground state.", "The gap in r²SCAN is typically 20 to 30% too narrow, by our tests."], "caution": "The crystal's structure or ground state is in some doubt; see the notes after the results.", "values": {"bulk_modulus_GPa": 145, "shear_modulus_GPa": 72.0, "young_modulus_GPa": 186, "poisson_ratio": 0.29, "elastically_stable": true, "elastic_constants_GPa": {"C11": 291, "C12": 71.0, "C13": 101, "C22": 217, "C23": 94.7, "C33": 285, "C44": 52.0, "C55": 112, "C66": 44.1}, "density_g_per_cm3": 3.35, "hydrostatic_bulk_modulus_GPa": 144, "bulk_modulus_bounds_GPa": [144, 147], "shear_modulus_bounds_GPa": [67.3, 76.7], "universal_anisotropy_index": 0.72, "bulk_over_shear_modulus": 2.02, "young_moduli_along_x_y_z_GPa": [247, 180, 225], "linear_compressibilities_along_x_y_z_per_TPa": [2.07, 3.17, 1.72], "longitudinal_sound_speed_km_per_s": 8.5, "transverse_sound_speed_km_per_s": 4.64, "mean_sound_speed_km_per_s": 5.17, "debye_temperature_K": 710, "minimum_lattice_thermal_conductivity_W_per_m_K": 2.1}, "measured": ["Measured: density 3.325 g/cm³ (warwickite, X-ray diffraction)."], "structure": {"cell": {"a": 9.483, "b": 3.23, "c": 9.336}, "sites": [["Mg", "4c", 0.0961, 0.25, 0.1889], ["Sc", "4c", 0.112, 0.25, 0.5887], ["B", "4c", 0.1785, 0.25, 0.8759], ["O", "4c", 0.0139, 0.25, 0.3878], ["O", "4c", 0.0367, 0.25, 0.8502], ["O", "4c", 0.234, 0.25, 0.0129], ["O", "4c", 0.2655, 0.25, 0.756]], "relaxed_in": "r²SCAN", "starting_structure": "a calculated one from the Open Quantum Materials Database"}, "ground_state": {"method": "r²SCAN", "program": "dft", "energy_above_hull_meV_per_atom": 0, "magnetic_order": "none"}, "notes_on_the_results": {"notes": ["The remaining notes are on the crystal's structure and ground state.", "Learned potentials relaxed some other structures of this formula and put them higher, and DFT didn't calculate them, so one may still be lower."]}, "run_times": {"this_property": ["r²SCAN relaxation in a fixed cell for the elastic constants, 7 runs (28 atoms, 81 k-points): from 11 s (3 steps) to 21 s (6 steps) on 16 vCPUs (AMD EPYC), summing to 2.1 min."]}}